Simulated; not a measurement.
{"material": "AuPb₂ with Al on 2 of 16 Pb sites", "family": "alloyed compounds of solder joints and wire bonds", "design": {"compound": "AuPb2", "pad_additive": "none", "pad_percent": 30, "solder_additive": "Al", "solder_percent": 10}, "formula": "Au4Pb7Al", "started_from": "a measured structure of the plain compound (Wyckoff, Crystal Structures, volume 1, 1963; Crystallography Open Database 9009123)", "space_group_of_that_start": "I4/mcm", "method": "r²SCAN, at 0 K, with the cell and atoms relaxed and without spin–orbit coupling", "check_against_measurements": {"summary": "For plain compounds the change of volume passed its check against diffraction, where differences between two missed by 1.6 percentage points (root mean square, 106 crystals), or 2.1 for those of Fe and Co (19). So did an additive's effect on it in alloys without Fe or Co, missing by 0.8 in 10 series. The heat was compared with calorimetry on 52 crystals, and on 11 additions, whose effects it missed by 3.7 kJ for each mole of atoms, against a bar of 2.5, and the energy above rivals is unchecked.", "properties": {"change of volume": {"bar": "missed, with an error in an additive's effect of 1.01 percentage points in alloys with Fe or Co, the only ones that missed, against a bar of 1 and 1.7 for predicting no change", "least_change_taken_as_resolved": "2.2 percentage points"}, "heat of reaction": {"bar": "missed, with an error in a change of 11 kJ for each mole of atoms, against a bar of 8 and 27 for predicting no change", "least_change_taken_as_resolved": "11.1 kJ/mol of atoms"}}}, "warnings": "The compound is in the lowest of the ordered structures that were tried, which isn't always the one that is known, and it may form only when hot or under pressure. Most measured compounds of Cu, Ni, Fe and Co give out more heat than is calculated, so a positive heat needn't mean that one doesn't form. The rivals are the elements and a list of binary compounds, calculated in the same way, with no solid solutions or ternary compounds. Phonons aren't tested.", "volume_change_on_forming_from_the_solid_elements_percent": -0.27, "heat_of_formation_kJ_per_mole_of_atoms": -6.86, "energy_above_its_rivals_kJ_per_mole_of_atoms": 5.86, "rivals_lowest_mixture_by_shares_of_the_atoms": {"AuAl2": 0.125, "AuPb2": 0.875}, "largest_move_of_an_atom_on_relaxing_angstrom": 1.01, "largest_strain_of_the_cells_shape_percent": 3.6, "passes_the_test_of_stability": false, "test_of_stability": "On relaxing, no atom moves by over 0.6 Å and the cell's shape strains by at most 12%. The crystal also lies at most 5 kJ for each mole of atoms above its rivals, or, if the compound without additives already lies above its own rivals, at most 5 kJ more than that.", "volume_cubic_angstrom_per_atom": 25.28, "density_g_per_cm3": 12.4, "structure_before_relaxing": {"cell_angstrom": [[7.7005, -5.2008, 0.0], [7.7005, 5.2008, 0.0], [-7.0252, 0.0, 7.6708]], "symbols": ["Au", "Au", "Al", "Al", "Pb", "Pb", "Au", "Au", "Pb", "Pb", "Pb", "Pb", "Au", "Au", "Pb", "Pb", "Pb", "Pb", "Au", "Au", "Pb", "Pb", "Pb", "Pb"], "fractional_positions": [[0.0, 0.5, 0.25], [0.25, 0.75, 0.5], [0.625, 0.625, 0.708], [0.375, 0.375, 0.292], [0.958, 0.292, 0.875], [0.042, 0.708, 0.125], [0.75, 0.25, 0.5], [-0.0, 0.5, 0.75], [0.375, 0.375, 0.958], [0.125, 0.125, 0.542], [0.708, 0.042, 0.125], [0.792, 0.458, 0.375], [0.5, -0.0, 0.75], [0.75, 0.25, 0.0], [0.125, 0.125, 0.208], [0.875, 0.875, 0.792], [0.458, 0.792, 0.375], [0.542, 0.208, 0.625], [0.25, 0.75, 0.0], [0.5, 0.0, 0.25], [0.875, 0.875, 0.458], [0.625, 0.625, 0.042], [0.208, 0.542, 0.625], [0.292, 0.958, 0.875]]}, "structure_after_relaxing": {"cell_angstrom": [[7.8766, -5.0261, 0.1324], [7.8766, 5.0261, 0.1324], [-7.0567, 0.0, 7.5441]], "symbols": ["Au", "Au", "Al", "Al", "Pb", "Pb", "Au", "Au", "Pb", "Pb", "Pb", "Pb", "Au", "Au", "Pb", "Pb", "Pb", "Pb", "Au", "Au", "Pb", "Pb", "Pb", "Pb"], "fractional_positions": [[0.02952, 0.49064, 0.24626], [0.35018, 0.64982, 0.5], [0.66305, 0.66305, 0.75564], [0.33695, 0.33695, 0.24436], [0.95315, 0.2821, 0.86039], [0.04685, 0.7179, 0.13961], [0.64982, 0.35018, 0.5], [-0.02952, 0.50936, 0.75374], [0.36985, 0.36985, 0.97742], [0.13187, 0.13187, 0.55695], [0.7179, 0.04685, 0.13961], [0.79295, 0.47285, 0.37469], [0.50936, -0.02952, 0.75374], [0.73822, 0.26178, 0.0], [0.11881, 0.11881, 0.21477], [0.88119, 0.88119, 0.78523], [0.47285, 0.79295, 0.37469], [0.52715, 0.20705, 0.62531], [0.26178, 0.73822, 0.0], [0.49064, 0.02952, 0.24626], [0.86813, 0.86813, 0.44305], [0.63015, 0.63015, 0.02258], [0.20705, 0.52715, 0.62531], [0.2821, 0.95315, 0.86039]]}, "additives_sites": "One ordered arrangement, the lowest that the learned potential PET-MAD found on relaxing candidates. It also gave the starting volume.", "unused_percentage": "Where the design's additive is \"none\", nothing is added, and the percentage beside it has no effect.", "run_times": ["search of arrangements with the learned potential PET-MAD (24 atoms): 53 s on 16 vCPUs (AMD EPYC).", "r²SCAN relaxation of the cell, 2 runs (24 atoms): 792 to 821 s each on 16 vCPUs (Intel Xeon).", "r²SCAN bands in the DFT code (24 atoms): 140 s on 16 vCPUs (AMD EPYC)."]}